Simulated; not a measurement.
{"formula": "Zr2V4Al3N3", "space_group": "C2/c", "property": "orbital make-up of the electronic states", "method": {"name": "r²SCAN, with Löwdin's projections of the states", "program": "our DFT code", "known_error": "In our tests on 61 crystals, our DFT code and VASP agreed within 0.05 eV on a centre and 1 point on a share nine times in ten, but another choice of orbitals often changes a share by 10 to 60% of itself, and typically moves a centre by 0.1 eV, or by 0.3 for an early metal's d and 0.7 for a metal's p."}, "notes": ["Our DFT code projects the states on free atoms' orbitals, made orthogonal by Löwdin's method, and our own script averages over energy, so counts and shares are approximate.", "A shell's centre is the mean energy of the middle 80% of its filled states, over all its element's atoms, and its marks are the means around their 10% and 90% points. Its count includes its share of the bonds, so a formally empty shell has one too.", "What a shell has below the lowest energy that is counted, as in the 2s bands of N, O and F, is left out, so its count can be short.", "Energies are from the Fermi level, and states are counted down to −12 eV. A shell may have gaps between its marks, so its centre is a mean and needn't be a level. Weight in a distant band can pull a mark far out, and the centre too.", "Densities of states are of both spins, and are converged to about 5%, except beside narrow peaks and in dips. Those at the Fermi level are averaged over about 0.1 eV, so beside a steep edge they take in its tail.", "The rest of the states lies in shells that aren't named, such as most elements' outer s, or in no orbital, as between the atoms. Most metals' empty p shells aren't projected on, so their neighbours' counts and shares take in part of that weight."], "caution": "The crystal's structure or ground state is in some doubt; see the notes after the results.", "structure": {"cell": {"a": 9.046, "b": 5.237, "c": 13.372, "beta": 103.05}, "sites": [["Zr", "8f", 0.0431, 0.0815, 0.8853], ["V", "8f", 0.1082, 0.4141, 0.0741], ["V", "8f", 0.2266, 0.4181, 0.4259], ["Al", "4e", 0, 0.4299, 0.25], ["Al", "8f", 0.2435, 0.1602, 0.2499], ["N", "4c", 0.25, 0.25, 0], ["N", "8f", 0.0819, 0.2457, 0.4999]], "relaxed_in": "r²SCAN", "starting_structure": "a calculated one from the Open Quantum Materials Database"}, "values": {"filled_shells": {"Zr 4d": {"electrons_per_atom": 2.9, "centre_eV": -2.84, "lower_mark_eV": -6.5, "upper_mark_eV": -0.5}, "V 3d": {"electrons_per_atom": 3.8, "centre_eV": -2.41, "lower_mark_eV": -6.2, "upper_mark_eV": -0.4}, "Al 3p": {"electrons_per_atom": 2.5, "centre_eV": -3.45, "lower_mark_eV": -7.3, "upper_mark_eV": -1.4}, "N 2p": {"electrons_per_atom": 4.1, "centre_eV": -5.91, "lower_mark_eV": -7.1, "upper_mark_eV": -4.4}}, "states_at_the_fermi_level_per_eV_per_atom": 0.51, "mean_states_per_eV_per_atom_in_ranges_from_the_fermi_level": {"−1.5 to 0 eV": 0.5, "−0.3 to 0 eV": 0.46, "0 to 0.3 eV": 0.61, "0 to 1.5 eV": 0.59}, "shares_at_the_fermi_level_percent": {"V 3d": 70, "Zr 4d": 15, "Al 3p": 5, "N 2p": 4, "the rest": 6}, "states_at_the_fermi_level_per_eV_per_atom_of_its_element": {"Zr 4d": 0.46, "V 3d": 1.07, "Al 3p": 0.1, "N 2p": 0.087}}, "ground_state": {"method": "r²SCAN", "program": "our DFT code", "energy_above_hull_meV_per_atom": 4, "magnetic_order": "antiferromagnetic"}, "notes_on_the_results": {"notes": ["Within 1.5 eV of the Fermi level the density of states, per eV and atom and averaged over about 0.1 eV, is highest (0.78) at the upper end of that range. Within 1.5 eV of the Fermi level it is lowest (0.37) at −1.45 eV.", "The remaining notes are on the crystal's structure and ground state.", "Only some starts reach its moments, and DFT often gives such a metal moments that the real one lacks, so this one's may not be real."]}, "run_times": {"this_property": ["Our DFT code, r²SCAN single point with density of states (24 atoms, 192 k-points, 1,125-point k-mesh for the density of states, spin-polarised): 7.6 min on 16 vCPUs (AMD EPYC)."]}}